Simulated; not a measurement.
{"formula": "CaNb2O6", "space_group": "C2/m", "property": "Seebeck coefficient against doping and temperature", "of": {"carriers": "electrons"}, "method": {"name": "Boltzmann equation at a constant relaxation time, on HSE06's bands with spin–orbit coupling, as our own script fitted them to its levels and r²SCAN's", "program": "The DFT code and BoltzTraP2 26.3.1", "known_error": "In our only tests with gaps over 1 eV in r²SCAN, on three oxides and TiCoSb, whose gaps reach 2.2 eV, it fell short of all 14 measured coefficients, typically by a third."}, "notes": ["BoltzTraP2 interpolated the bands from 272 k-points that symmetry leaves distinct, and misses further points near the edges by about 1 meV.", "Each mass is that of one parabolic band with as many electrons and the same conductivity or Seebeck coefficient.", "While one sign of carrier conducts, the coefficient depends on how the relaxation time changes with energy, and not on its length. The second set of values has scattering in proportion to the density of states, which in doped crystals missed measurements by more, nearly always falling short, and sometimes had the wrong sign.", "Doping only moves the Fermi level in the static crystal's bands, which is crude at 10²¹ per cm³. Phonon drag and polarons are left out, and whether the crystal can be so doped or so heated isn't calculated.", "The remaining notes are on the crystal's structure and ground state.", "In a wide-gap oxide of Ti, V, Nb, Ta, Mo or W, the gap in r²SCAN is typically 0 to 15% below the measured edge of absorption, by our tests."], "caution": "Some of these results are doubtful; see the notes after them.", "values": {"net_doping_per_cm3": [1e+18, 1e+19, 1e+20, 1e+21], "seebeck_coefficient_microvolt_per_K": {"300 K": [-565, -368, -182, -61], "600 K": [-668, -470, -278, -126], "900 K": [-737, -539, -343, -169]}, "seebeck_coefficient_with_scattering_by_density_of_states_microvolt_per_K": {"300 K": [-511, -315, -134, -28], "600 K": [-601, -403, -211, -50], "900 K": [-658, -460, -264, -84]}, "seebeck_coefficient_by_axis_microvolt_per_K": {"best conducting": {"300 K": [-568, -370, -184, -68], "600 K": [-677, -479, -287, -136], "900 K": [-747, -549, -353, -177]}, "second": {"300 K": [-560, -363, -175, -46], "600 K": [-648, -451, -257, -96], "900 K": [-708, -510, -314, -137]}, "third": {"300 K": [-561, -364, -174, -14], "600 K": [-635, -437, -241, -67], "900 K": [-694, -496, -300, -128]}}, "conductivity_over_relaxation_time_1e18_per_ohm_m_s": {"300 K": [0.023, 0.23, 2.2, 19], "600 K": [0.02, 0.2, 2.0, 17], "900 K": [0.017, 0.17, 1.6, 14]}, "conductivity_over_relaxation_time_by_axis_1e18_per_ohm_m_s": {"best conducting": {"300 K": [0.047, 0.47, 4.6, 43], "600 K": [0.044, 0.44, 4.3, 40], "900 K": [0.038, 0.38, 3.7, 34]}, "second": {"300 K": [0.016, 0.16, 1.5, 11], "600 K": [0.013, 0.13, 1.2, 9.1], "900 K": [0.0095, 0.094, 0.91, 7.0]}, "third": {"300 K": [0.0047, 0.047, 0.46, 2.5], "600 K": [0.0037, 0.037, 0.35, 2.1], "900 K": [0.0025, 0.025, 0.24, 1.6]}}, "fermi_level_above_the_conduction_band_bottom_eV": {"300 K": [-0.11, -0.04, 0.03, 0.18], "600 K": [-0.27, -0.15, -0.02, 0.15], "900 K": [-0.47, -0.29, -0.11, 0.1]}, "conductivity_mass_in_electron_masses": {"300 K": [1.2, 1.2, 1.3, 1.5], "600 K": [1.4, 1.4, 1.4, 1.7], "900 K": [1.7, 1.7, 1.7, 2.0]}, "seebeck_mass_in_electron_masses": {"300 K": [1.7, 1.7, 1.8, 2.1], "600 K": [1.9, 1.9, 2.0, 2.4], "900 K": [2.2, 2.2, 2.2, 2.4]}, "highest_power_factor_over_relaxation_time_1e10_W_per_m_K2_s": {"300 K": 7.7, "600 K": 27, "900 K": 40}, "doping_at_that_power_factor_per_cm3": {"300 K": 2e+20, "600 K": 1e+21, "900 K": 1e+21}, "seebeck_coefficient_at_that_power_factor_microvolt_per_K": {"300 K": -136, "600 K": -126, "900 K": -169}, "gap_of_these_bands_eV": 5.27}, "structure": {"cell": {"a": 9.99, "b": 3.816, "c": 7.229, "beta": 115.86}, "sites": [["Ca", "2a", 0, 0, 0], ["Nb", "4i", 0.1799, 0, 0.6305], ["O", "4i", 0.0182, 0, 0.6888], ["O", "4i", 0.2994, 0, 0.432], ["O", "4i", 0.3377, 0, 0.8804]], "relaxed_in": "r²SCAN", "starting_structure": "a calculated one from the Alexandria database"}, "ground_state": {"method": "r²SCAN", "program": "dft", "energy_above_hull_meV_per_atom": 16, "magnetic_order": "none"}, "notes_on_the_results": {"notes": ["The bands are r²SCAN's, corrected by a fit to HSE06's own levels at 56 k-points. Near the edges the fit misses a point that is left out of it by about 3 meV, on average.", "The bands have a gap of 5.27 eV, against a gap of 4.18 eV in r²SCAN with spin–orbit coupling.", "Within 0.3 eV of their bottom, the conduction bands have minima at the zone-boundary point k = (1, 0, 0) (one valley) and at a point near k = (0.83, 0.31, 0.2) (2 valleys, 0.27 eV higher). Here k is in the reciprocal axes of the conventional cell. Valleys with a barrier of under 15 meV between them count as one.", "The values without an axis are for grains of all orientations side by side. In so low a symmetry the axes are the conductivity's principal ones, which are found anew at each doping and temperature. It can conduct under 5% as well along the third as it does at best, so the coefficient there is of little use.", "The highest power factor is sought among the dopings of 10¹⁷ to 10²¹ per cm³ that give the coefficient the carriers' own sign, and leave the Fermi level within 0.5 eV of the gap. At 600 and 900 K it is still rising at one of those limits.", "The remaining notes are on the crystal's structure and ground state.", "The crystal lies 16 meV per atom above another structure of this formula, a measured one (COD 9000191) in space group Pbcn."]}, "run_times": {"this_property": ["r²SCAN+SOC single point with band energies, 5 runs (9 atoms, 72 k-points): from 7 s (bands at 18 k-points) to 22 s (bands at 166 k-points) on 16 vCPUs (AMD EPYC), summing to 61 s.", "Gaussian-process model of a hybrid's correction to the bands, 3 runs: 1 to 2 s each on 4 vCPUs (Intel Xeon), summing to 4 s.", "HSE06+SOC single point with band energies, 2 runs (9 atoms, 50 k-points, light settings): 39 s (bands at 21 k-points) and 43 s (bands at 17 k-points) on 16 vCPUs (AMD EPYC).", "BoltzTraP2, band interpolation and Boltzmann transport (9 atoms, 12 bands, 272 irreducible k-points): 10 s on 4 vCPUs (Intel Xeon).", "BoltzTraP2, band interpolation and search for valleys (9 atoms, 12 bands, 272 irreducible k-points): 5 s on 4 vCPUs (Intel Xeon).", "Together these used 39 vCPU-minutes."]}}